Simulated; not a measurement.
{"formula": "MgZnSeS", "space_group": "P3m1", "property": "Seebeck coefficient against doping and temperature", "of": {"carriers": "electrons"}, "method": {"name": "Boltzmann equation at a constant relaxation time, on r²SCAN's bands with spin–orbit coupling", "program": "The DFT code and BoltzTraP2 26.3.1", "known_error": "In our only tests with gaps over 1 eV in r²SCAN, on three oxides and TiCoSb, whose gaps reach 2.2 eV, it fell short of all 14 measured coefficients, typically by a third."}, "notes": ["BoltzTraP2 interpolated the bands from 141 k-points that symmetry leaves distinct, and misses further points near the edges by about 1 meV.", "Each mass is that of one parabolic band with as many electrons and the same conductivity or Seebeck coefficient.", "The values without an axis are for grains of all orientations side by side.", "While one sign of carrier conducts, the coefficient depends on how the relaxation time changes with energy, and not on its length. The second set of values has scattering in proportion to the density of states, which in doped crystals missed measurements by more, nearly always falling short, and sometimes had the wrong sign.", "The highest power factor is sought among the dopings of 10¹⁷ to 10²¹ per cm³ that give the coefficient the carriers' own sign, and leave the Fermi level within 0.5 eV of the gap.", "Doping only moves the Fermi level in the static crystal's bands, which is crude at 10²¹ per cm³. Phonon drag and polarons are left out, and whether the crystal can be so doped or so heated isn't calculated.", "The remaining notes are on the crystal's structure and ground state.", "The gap in r²SCAN is typically 20 to 30% too narrow, by our tests."], "caution": "Some of these results are doubtful; see the notes after them.", "values": {"net_doping_per_cm3": [1e+18, 1e+19, 1e+20, 1e+21], "seebeck_coefficient_microvolt_per_K": {"300 K": [-278, -110, -29, null], "600 K": [-368, -182, -57, null], "900 K": [-423, -232, -84, null]}, "seebeck_coefficient_with_scattering_by_density_of_states_microvolt_per_K": {"300 K": [-229, -74, -11, null], "600 K": [-315, -134, -24, null], "900 K": [-366, -177, -39, null]}, "seebeck_coefficient_by_axis_microvolt_per_K": {"a": {"300 K": [-278, -110, -29, null], "600 K": [-368, -182, -58, null], "900 K": [-423, -232, -85, null]}, "c": {"300 K": [-277, -109, -27, null], "600 K": [-366, -180, -55, null], "900 K": [-421, -229, -80, null]}}, "conductivity_over_relaxation_time_1e18_per_ohm_m_s": {"300 K": [0.15, 1.4, 12, null], "600 K": [0.14, 1.4, 11, null], "900 K": [0.13, 1.3, 11, null]}, "conductivity_over_relaxation_time_by_axis_1e18_per_ohm_m_s": {"a": {"300 K": [0.17, 1.6, 13, null], "600 K": [0.16, 1.5, 13, null], "900 K": [0.15, 1.5, 12, null]}, "c": {"300 K": [0.12, 1.1, 8.7, null], "600 K": [0.11, 1.1, 8.6, null], "900 K": [0.1, 1.0, 8.3, null]}}, "fermi_level_above_the_conduction_band_bottom_eV": {"300 K": [-0.01, 0.08, 0.37, null], "600 K": [-0.09, 0.06, 0.36, null], "900 K": [-0.19, 0.01, 0.35, null]}, "conductivity_mass_in_electron_masses": {"300 K": [0.19, 0.2, 0.24, null], "600 K": [0.2, 0.2, 0.25, null], "900 K": [0.21, 0.22, 0.25, null]}, "seebeck_mass_in_electron_masses": {"300 K": [0.18, 0.19, 0.2, null], "600 K": [0.19, 0.19, 0.21, null], "900 K": [0.19, 0.19, 0.21, null]}, "highest_power_factor_over_relaxation_time_1e10_W_per_m_K2_s": {"300 K": 1.8, "600 K": 4.8, "900 K": 8.6}, "doping_at_that_power_factor_per_cm3": {"300 K": 7e+18, "600 K": 2e+19, "900 K": 4e+19}, "seebeck_coefficient_at_that_power_factor_microvolt_per_K": {"300 K": -130, "600 K": -137, "900 K": -135}, "gap_of_these_bands_eV": 2.47}, "structure": {"cell": {"a": 4.017, "c": 6.525}, "sites": [["Mg", "1a", 0, 0, 0], ["Zn", "1b", "1/3", "2/3", 0.4746], ["Se", "1a", 0, 0, 0.6025], ["S", "1b", "1/3", "2/3", 0.116]], "relaxed_in": "r²SCAN", "starting_structure": "a calculated one, made by putting other elements into a structure from the Materials Project or the Crystallography Open Database and relaxing it with the learned potential PET-OMat"}, "ground_state": {"method": "r²SCAN", "program": "dft", "energy_above_hull_meV_per_atom": 24, "magnetic_order": "none"}, "notes_on_the_results": {"notes": ["The bands have a gap of 2.47 eV, against a gap of 2.58 eV without spin–orbit coupling.", "Within 0.3 eV of their bottom, the conduction bands have minima at Γ (one valley).", "A null Seebeck coefficient at one doping is where the Fermi level would lie over 0.5 eV beyond the gap, which wasn't calculated."]}, "run_times": {"this_property": ["r²SCAN+SOC single point with band energies, 4 runs (4 atoms, 144 k-points): from 11 s (bands at 12 k-points) to 15 s (bands at 47 k-points) on 4 vCPUs (AMD EPYC), summing to 56 s.", "BoltzTraP2, band interpolation and Boltzmann transport (4 atoms, 8 bands, 141 irreducible k-points): 15 s on 4 vCPUs (AMD EPYC).", "BoltzTraP2, band interpolation and search for valleys (4 atoms, 8 bands, 141 irreducible k-points): 16 s on 4 vCPUs (AMD EPYC).", "Together these used 5.8 vCPU-minutes."]}}